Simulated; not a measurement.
{"formula": "Ca2MgN", "space_group": "R-3m", "property": "orbital make-up of the electronic states", "method": {"name": "r²SCAN, with Löwdin's projections of the states", "program": "our DFT code", "known_error": "In our tests on 61 crystals, our DFT code and VASP agreed within 0.05 eV on a centre and 1 point on a share nine times in ten, but another choice of orbitals often changes a share by 10 to 60% of itself, and typically moves a centre by 0.1 eV, or by 0.3 for an early metal's d and 0.7 for a metal's p."}, "notes": ["Our DFT code projects the states on free atoms' orbitals, made orthogonal by Löwdin's method, and our own script averages over energy, so counts and shares are approximate.", "A shell's centre is the mean energy of the middle 80% of its filled states, over all its element's atoms, and its marks are the means around their 10% and 90% points. Its count includes its share of the bonds, so a formally empty shell has one too.", "What a shell has below the lowest energy that is counted, as in the 2s bands of N, O and F, is left out, so its count can be short.", "Energies are from the Fermi level, and states are counted down to −12 eV. A shell may have gaps between its marks, so its centre is a mean and needn't be a level. Weight in a distant band can pull a mark far out, and the centre too.", "Densities of states are of both spins, and are converged to about 5%, except beside narrow peaks and in dips. Those at the Fermi level are averaged over about 0.1 eV, so beside a steep edge they take in its tail.", "The empty d shell of Ca is projected on for the shares, and not for the counts.", "The d shell of Ca is wide enough to take in part of the neighbours' states, so its weight at the Fermi level can be too high."], "caution": "Some of these results are doubtful; see the notes after them.", "structure": {"cell": {"a": 3.526, "c": 26.72}, "sites": [["Ca", "6c", 0, 0, 0.2137], ["Mg", "3a", 0, 0, 0], ["N", "3b", 0, 0, 0.5]], "relaxed_in": "r²SCAN", "starting_structure": "a calculated one from the Alexandria database"}, "values": {"filled_shells": {"N 2p": {"electrons_per_atom": 4.9, "centre_eV": -1.88, "lower_mark_eV": -2.7, "upper_mark_eV": -1.4}}, "states_at_the_fermi_level_per_eV_per_atom": 0.31, "mean_states_per_eV_per_atom_in_ranges_from_the_fermi_level": {"−1.5 to 0 eV": 0.46, "−0.3 to 0 eV": 0.31, "0 to 0.3 eV": 0.33, "0 to 1.5 eV": 0.33}, "shares_at_the_fermi_level_percent": {"Ca 3d": 29, "N 2p": 7, "the rest": 63}, "states_at_the_fermi_level_per_eV_per_atom_of_its_element": {"Ca 3d": 0.18, "N 2p": 0.09}}, "ground_state": {"method": "r²SCAN", "program": "our DFT code", "energy_above_hull_meV_per_atom": 59, "magnetic_order": "none"}, "notes_on_the_results": {"notes": ["Within 1.5 eV of the Fermi level the density of states, per eV and atom and averaged over about 0.1 eV, is highest (1.90) at −1.45 eV. It stays above half of that from −2.08 to −1.38 eV, which reaches beyond those 1.5 eV. Within 1.5 eV of the Fermi level it is lowest (0.21) at +0.65 eV.", "The rest of the states lies in shells that aren't named, such as most elements' outer s, or in no orbital, as between the atoms. At the Fermi level it is so large that the named shells are a poor description. Most metals' empty p shells aren't projected on, so their neighbours' counts and shares take in part of that weight."]}, "run_times": {"this_property": ["Our DFT code, r²SCAN single point with density of states, 2 runs (4 atoms, 12×12×12 k-mesh, 22×22×22 k-mesh for the density of states): 15 s each on 16 vCPUs (AMD EPYC).", "Of these, the runs added for the analysis of the shells (methods run: r²SCAN) used 4.0 vCPU-minutes.", "Of these, the runs added for the analysis of the Fermi level (methods run: r²SCAN) used 4.0 vCPU-minutes.", "A calculation may also rest on runs that weren't added for it."]}}